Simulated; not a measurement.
{"formula": "HgIn2Te4", "space_group": "I-4", "property": "an insulator's gap by self-consistent GW, with excitons in the screening", "method": {"name": "QSGW with the vertex, starting from the crystal as relaxed in r²SCAN+rVV10", "program": "VASP 6.6.1; our DFT code", "as_run": ["QSGW with the vertex, by VASP on top of our DFT code's G₀W₀, on the structure that r²SCAN+rVV10 relaxed in our DFT code, without spin–orbit coupling or phonons. Starting from HSE06, the levels and orbitals are iterated in both G and the screening, first plainly and then with the attraction between electrons and holes in the screening."], "by_quantity": ["band gap, least direct gap: QSGW with the vertex"], "in_general": "Quasiparticle self-consistent GW, with a vertex that adds the attraction between electrons and holes to its screening, and so removes most of plain QSGW's excess. A like method missed measured gaps by 0.3 eV on average over 101 crystals (Großmann and colleagues, 2025). Spin–orbit coupling and phonons, which both narrow gaps, are left out. Our DFT code calculates the first step and VASP the further cycles. Our own scripts extrapolate the first step in plane waves and k-points, add the cycles' change, corrected for their coarse mesh, and interpolate onto denser bands.", "caveats": ["The vertex's step is from 8 k-points, with 31 filled bands and 40 empty ones. The numerical error is about ±0.11 eV, its largest part from the vertex's bands and cycles.", "Two orderings of Hg and In have been reported. This is the one in I-4, and the one in I-42m is calculated apart."]}, "notes": ["QSGW with the vertex, by VASP on top of our DFT code's G₀W₀, on the structure that r²SCAN+rVV10 relaxed in our DFT code, without spin–orbit coupling or phonons. Starting from HSE06, the levels and orbitals are iterated in both G and the screening, first plainly and then with the attraction between electrons and holes in the screening.", "The attraction between electrons and holes makes the electrons screen more strongly, and that is what narrows the gap."], "values": {"band_gap_by_QSGW_with_the_vertex_in_eV": 1.51, "least_direct_gap_by_QSGW_with_the_vertex_in_eV": 1.51}, "structure": {"cell": {"a": 6.284, "c": 12.457}, "sites": [["Hg", "2a", 0, 0, 0], ["In", "2b", 0, 0, 0.5], ["In", "2c", 0, 0.5, 0.25], ["Te", "8g", 0.2221, 0.2732, 0.6383]], "relaxed_in": "r²SCAN+rVV10", "starting_structure": "a measured one from the Crystallography Open Database"}, "notes_on_the_results": {"notes": ["Band gap by QSGW with the vertex: 1.51 eV, direct, at Γ.", "Between the two edge states HSE06 gives a gap of 1.30 eV, one step of GW from it gives 1.57, QSGW gives 1.64 and QSGW with the vertex gives 1.51.", "Spin–orbit coupling narrows r²SCAN's gap by 0.27 eV, which isn't included."], "on_the_method": {"uncertainty_of_the_calculation": {"band gap": "0.11 eV"}}}, "run_times": {"this_calculation": ["Our DFT code, G₀W₀@HSE06 quasiparticle energies with their ground state (7 atoms, 32 k-points, 614 bands, 100 eV screening cutoff): 40 s on 16 vCPUs (AMD EPYC).", "Our DFT code, G₀W₀@HSE06 quasiparticle energies with their ground state (7 atoms, 4×4×4 k-mesh, 614 bands, 100 eV screening cutoff): 1.7 min on 60 vCPUs (AMD EPYC).", "Our DFT code, G₀W₀@r²SCAN quasiparticle energies with their ground state, 3 runs (7 atoms, 4 k-points): from 22 s (614 bands, 100 eV screening cutoff) to 69 s (1,247 bands, 165 eV screening cutoff) on 4 vCPUs (AMD EPYC), summing to 2.1 min.", "Our DFT code, G₀W₀@r²SCAN quasiparticle energies with their ground state (7 atoms, 4 k-points, 2,405 bands, 260 eV screening cutoff): 35 s on 16 vCPUs (AMD EPYC).", "Our DFT code, r²SCAN+rVV10 single point with band energies (7 atoms, 5×5×5 k-mesh, bands at 9 k-points): 22 s on 4 vCPUs (AMD EPYC).", "Our DFT code, r²SCAN single point, 2 runs (7 atoms): 13 s (36 k-points) and 23 s (144 k-points) on 4 vCPUs (AMD EPYC).", "Our DFT code, r²SCAN single point with band energies, 2 runs (7 atoms, 5×5×5 k-mesh): 10 s (bands at 3 k-points) and 47 s (bands at 80 k-points) on 4 vCPUs (AMD EPYC).", "Our DFT code, r²SCAN+SOC single point with band energies (7 atoms, 75 k-points, with a search for the band edges over many further k-points): 21 s on 16 vCPUs (AMD EPYC)."]}}